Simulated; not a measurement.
{"formula": "La2MgIn", "space_group": "Pmmm", "property": "orbital make-up of the electronic states", "method": {"name": "r²SCAN, with Löwdin's projections of the states", "program": "our DFT code", "known_error": "In our tests on 61 crystals, our DFT code and VASP agreed within 0.05 eV on a centre and 1 point on a share nine times in ten, but another choice of orbitals often changes a share by 10 to 60% of itself, and typically moves a centre by 0.1 eV, or by 0.3 for an early metal's d and 0.7 for a metal's p."}, "notes": ["Our DFT code projects the states on free atoms' orbitals, made orthogonal by Löwdin's method, and our own script averages over energy, so counts and shares are approximate.", "A shell's centre is the mean energy of the middle 80% of its filled states, over all its element's atoms, and its marks are the means around their 10% and 90% points. Its count includes its share of the bonds, so a formally empty shell has one too.", "Energies are from the Fermi level, and states are counted down to −12 eV, or −17 for La 5d, In 5s and In 5p. A shell may have gaps between its marks, so its centre is a mean and needn't be a level. Weight in a distant band can pull a mark far out, and the centre too.", "Densities of states are of both spins, and are converged to about 5%, except beside narrow peaks and in dips. Those at the Fermi level are averaged over about 0.1 eV, so beside a steep edge they take in its tail.", "The rest of the states lies in shells that aren't named, such as most elements' outer s, or in no orbital, as between the atoms. Most metals' empty p shells aren't projected on, so their neighbours' counts and shares take in part of that weight.", "The d shell of La is wide enough to take in part of the neighbours' states, so its weight in the filled states and at the Fermi level can be too high.", "The f shell of La is empty in the free atom, so its count is mixed in from other states, and its weight in the filled states and at the Fermi level depends much on the projection.", "These states are calculated without spin–orbit coupling, which would split In 5p."], "values": {"filled_shells": {"La 5d": {"electrons_per_atom": 2.4, "centre_eV": -1.27, "lower_mark_eV": -3.9, "upper_mark_eV": -0.2}, "La 4f": {"electrons_per_atom": 0.1, "centre_eV": -0.75, "lower_mark_eV": -2.4, "upper_mark_eV": -0.1}, "In 5s": {"electrons_per_atom": 1.2, "centre_eV": -5.3, "lower_mark_eV": -6.1, "upper_mark_eV": -3.6}, "In 5p": {"electrons_per_atom": 2.2, "centre_eV": -1.35, "lower_mark_eV": -3.2, "upper_mark_eV": -0.3}}, "states_at_the_fermi_level_per_eV_per_atom": 0.84, "mean_states_per_eV_per_atom_in_ranges_from_the_fermi_level": {"−1.5 to 0 eV": 0.9, "−0.3 to 0 eV": 0.92, "0 to 0.3 eV": 0.74, "0 to 1.5 eV": 1.0}, "shares_at_the_fermi_level_percent": {"La 5d": 63, "In 5p": 18, "La 4f": 6, "In 5s": 1, "the rest": 12}, "states_at_the_fermi_level_per_eV_per_atom_of_its_element": {"La 5d": 1.05, "La 4f": 0.098, "In 5s": 0.043, "In 5p": 0.59}}, "structure": {"cell": {"a": 3.693, "b": 4.615, "c": 7.247}, "sites": [["La", "2q", 0, 0, 0.2638], ["Mg", "1f", 0.5, 0.5, 0], ["In", "1h", 0.5, 0.5, 0.5]], "relaxed_in": "r²SCAN", "starting_structure": "a calculated one from the Alexandria database"}, "ground_state": {"method": "r²SCAN", "program": "our DFT code", "energy_above_hull_meV_per_atom": 38, "magnetic_order": "none"}, "notes_on_the_results": {"notes": ["Within 1.5 eV of the Fermi level the density of states, per eV and atom and averaged over about 0.1 eV, is highest (1.53) at the upper end of that range. Within 1.5 eV of the Fermi level it is lowest (0.61) at −1.45 eV.", "The remaining notes are on the crystal's structure and ground state.", "Another structure of this formula, one built by analogy with a form of Pr₂MgIn, in space group Fm-3m, lies 27 meV per atom below the crystal."]}, "run_times": {"this_property": ["Our DFT code, r²SCAN single point with density of states (4 atoms, 400 k-points, 2,268-point k-mesh for the density of states): 85 s on 4 vCPUs (Intel Xeon)."]}}